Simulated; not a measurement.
{"formula": "AgZnInTe3", "space_group": "Cm", "property": "point defect", "of": {"defect": "Mg on In's site"}, "method": {"name": "r²SCAN+rVV10 supercell at one k-point, searched from several starting structures in PBEsol, corrected for its size, and set against HSE06's band edges", "program": "VASP 6.6.1, with our DFT code for the band edges and the permittivity, and pydefect 0.10.1 for the correction", "known_error": "Twenty-four acceptors' levels were 0.26 eV from measured ones on average, and mostly too deep; formation energies were 0.5 eV off for Schottky and Frenkel pairs, nearly all in halides, and a like calculation of neutral oxygen vacancies was 0.8 eV off."}, "notes": ["Charges from +1 to −1 were calculated, in a supercell of 48 atoms whose images lie 10.9 Å apart. There, at one mean-value k-point, away from Γ, VASP relaxed eight defect structures with PBEsol, and then, with r²SCAN+rVV10, the best at each charge that the defect held. A relaxation stops, often at its first step in the second functional, once it is predicted to gain under 4 meV more in the first or 8 meV in the second, and that gain is counted. One that runs out of steps may have up to 50 meV left. The size correction (after Kumagai and Oba) uses a static permittivity of 11.3 to 12.0 by axis.", "Only the nearest neighbours are listed, so longer bonds may be left out.", "The remaining notes are on the crystal's structure and ground state.", "r²SCAN+rVV10 puts Cu's and Ag's filled d levels too high, so such a compound's gap is typically 0.6 to 1.1 eV too narrow, and can close.", "With spin–orbit coupling a gap in r²SCAN+rVV10 is usually too narrow, so it needn't be nearer the real one than the gap without."], "caution": "Some of these results are doubtful; see the notes after them.", "structure": {"cell": {"a": 14.823, "b": 4.45, "c": 6.367, "beta": 115.52}, "sites": [["Ag", "2a", 0, 0, 0], ["Zn", "2a", 0.3389, 0, 0.3382], ["In", "2a", 0.6688, 0, 0.6552], ["Te", "2a", 0.1746, 0, 0.9364], ["Te", "2a", 0.4945, 0, 0.2489], ["Te", "2a", 0.8377, 0, 0.5656]], "relaxed_in": "r²SCAN+rVV10", "starting_structure": "a calculated one, made by putting other elements into a structure from the Materials Project or the Crystallography Open Database and relaxing it with the learned potential PET-OMat"}, "values": {"host_band_gap_eV": 1.02, "stable_charges": [0, -1], "transition_levels": [{"charges": "0/-1", "above_valence_band_eV": 0.03, "below_conduction_band_eV": 0.99, "kind": "shallow acceptor"}], "formation_energy_with_fermi_level_at_valence_band_top_eV": {"0": 0.55, "-1": 0.58}, "formation_energy_with_fermi_level_in_mid_gap_eV": 0.07, "growth_for_these_energies": {"favours_the_defect": "most", "chemical_potentials_from_elements_at_0_K_eV": {"Mg": -1.97, "In": -1.05}, "in_equilibrium_with": ["the phases into which the crystal would decompose, in its place", "solid AgInTe₂ from the Materials Project", "solid Ag₂Te from the Materials Project", "solid MgTe from the Materials Project", "solid MgTe₂ from the Materials Project"]}}, "ground_state": {"method": "r²SCAN+rVV10", "program": "our DFT code", "energy_above_hull_meV_per_atom": 14, "magnetic_order": "none"}, "notes_on_the_results": {"notes": ["Aligned by the mean electrostatic potential, HSE06's valence-band top lies 0.27 eV below r²SCAN+rVV10's, and its conduction-band bottom 0.19 eV above r²SCAN+rVV10's, whose gap is 0.55 eV with the supercell's settings. These values leave out spin–orbit coupling, which narrows the ground state's gap by 0.12 eV. Unless it is said below, a deep level stays put while those edges move, so its depth changes by that edge's shift.", "The level (0/−1) is shallow: no deeper state of its hole was found by a search that began in PBEsol, and a hydrogen-like model with a calculated band mass of 0.29 free-electron masses binds it by roughly 0.029 eV.", "At a charge of −1, it has 4 Te at 2.72 to 2.80 Å, where In had 4 Te at 2.76 to 2.83 Å.", "These energies put the crystal 14 meV per atom above its competing phases of other formulas, which is within the functional's error, so it is taken as level with them, which narrows the chemical potentials' range or fixes them.", "With the Fermi level at the valence-band top, the formation energy is 1.40 eV at a charge of +1. By these runs that charge is never stable, and in a larger cell the defect may not keep it.", "With the Fermi level less than 0.44 eV below the conduction-band bottom its energy is below zero, so it would form until it had pushed the Fermi level back."]}, "run_times": {"this_property": ["Our DFT code, r²SCAN single point, 2 runs (6 atoms): 9 s (48 k-points) and 20 s (192 k-points) on 4 vCPUs (AMD EPYC).", "Our DFT code, r²SCAN single point with band energies (6 atoms, 135 k-points, bands at 164 k-points): 15 s on 16 vCPUs (AMD EPYC).", "Our DFT code, r²SCAN single point with band energies, 2 runs (6 atoms, 135 k-points): 21 s (bands at 16 k-points) and 30 s (bands at 4 k-points) on 4 vCPUs (AMD EPYC).", "Our DFT code, HSE06 single point with band energies (6 atoms, 72 k-points, bands at 1 k-point): 72 s on 16 vCPUs (AMD EPYC).", "Our DFT code, HSE06 single point (6 atoms, 72 k-points): 63 s on 16 vCPUs (AMD EPYC).", "Our DFT code, r²SCAN DFPT Γ-point phonons, permittivity and Born charges with their ground state (6 atoms, 192 k-points, further k-points of its own for the field's response): 1.7 min on 16 vCPUs (AMD EPYC).", "pydefect, finite-size charge corrections, 14 runs: 2 to 3 s each on 4 vCPUs (AMD EPYC), summing to 31 s.", "Its runs, timed or not, include those on the perfect crystal, and any on an element, but not those behind its hull of competing phases."]}}